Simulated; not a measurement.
{"film": "amorphous In–Ga oxide (In:Ga = 1:5)", "defect": "one added H", "method": "Plane-wave PAW DFT in VASP 6.6.1, with the potentials In_d, Ga_d_GW, Zn, O and H, at 450 eV, in a periodic amorphous cell of about 72 metal atoms, made self-consistent at the one k-point (¼, ¼, ¼). Each run begins with a rough one in PBEsol, which in a charged cell gives a BRMIX warning, as it starts from neutral atoms. Every run is a single point at a structure that r²SCAN relaxed in our DFT code, in a cell that a learned potential had quenched. A defect's structure is a minimum from a search about one site. It needn't be the lowest there, nor its charge the stable one. The cell has one defect for about 100 O, and a uniform background cancels any charge. Its O are matched to the perfect film's by the least movement, which also names any vacant site, and a distance from the defect is from the nearest of that site and its H. r²SCAN and LAK are meta-GGAs, and HSE06 is a screened hybrid. A quadrupole coupling, as NMR sees it, is C_Q = eQV_zz/h, where V_zz is the largest principal value in size of the electric field gradient at the nucleus, with the atoms at rest and no spin. η is that tensor's asymmetry, from 0 to 1, and near 1 the sign of C_Q means little. Q is 2.85783 for ²H, −25.58 for ¹⁷O, 772 for ¹¹⁵In, 107 for ⁷¹Ga and 122 for ⁶⁷Zn, in mb (Pyykkö, Mol. Phys. 116, 1328, 2018), the last good to 8%. The cores are frozen, so their polarisation is left out. The atoms described are any H, any hydroxyl's O, the nearest metal to any H on metal and, where electrons are trapped, the nearby metal or pair of metals whose spheres gain most s electrons in r²SCAN. Beside an H, those must also match the metals that hold the electrons in our DFT code. If that leaves no O or no metal, the most changed one is added, which is that within 4 Å whose 1s level the defect moves most, up or down. In, Ga and Zn count as bonded to O within 2.65, 2.35 and 2.5 Å, and to H within 2.45, 2.2 and 2.25, and H to O within 1.3.", "film's_making": "The film is modelled by 8 cubic, periodic and stoichiometric cells of 180 atoms, with no surface and no hydrogen of their own. A learned potential cooled each from a melt, at 10 K/ps from 1,900 to 700 K, at no pressure. r²SCAN relaxed the cells to zero pressure, though a cube keeps a shear stress of about 1 GPa, and aged them: it put a vacancy (neutral, and +2) or a proton at each O, or a hydride beside each metal atom, relaxed, undid that and relaxed again, and kept any form that was over 0.04 eV lower with no O–O or metal–metal bond. A wider search can still find lower ones. A sputtered or ALD film isn't made so, and its structure may differ.", "known_errors": "Against PySCF's r²SCAN with all electrons in 11 small molecules, the gradients at In, Ga and Zn were on average 10 to 12% too small with the usual potentials, and 2 to 4% with semicore ones, which free the next s and p shells. With either they were about 4% too small at O, and 3% too large at H. In four cells of amorphous InGaZnO₄, semicore potentials raised In's by 10%, Ga's by 9% and Zn's by 4%. No value here is corrected for that. In five defects' cells with the usual potentials, a cutoff of 600 eV or four k-points moved an element's in r²SCAN by under 1% on average. No larger cell was tried, and no second code has repeated a film.", "lab_check": "Against seven measured couplings of Zn, Ga and O in crystalline oxides and hydroxides, r²SCAN's median miss was 20%, which misses our bar of 15%, LAK's 20% and HSE06's 18%. r²SCAN's were 20 to 26% too small at three Ga, 43% at the one Zn, and up to 17% too large at three O. With semicore potentials, which we tried afterwards, its median miss was 18%. We found none at In or H, or in a film.", "series": "Quadrupole couplings: added H atoms in amorphous In–Ga oxide (In:Ga = 1:5)", "cell": {"name": "cell 5, site 119", "atoms_with_no_defect": "In12 Ga60 O108", "side_Å": 12.96, "film's_density_g/cm³": 5.5}, "charge": "−1", "hydrogen_is": "H on metal", "atoms_within_4_Å_of_the_defect_or_described_below,_by_their_numbers_in_this_cell,_xyz_in_Å": "H 180: 0.00 0.00 0.00; Ga 13: 0.96 -1.07 -0.49; O 119: -0.96 1.31 1.42; Ga 69: 0.74 0.83 1.93; O 117: -0.07 1.47 -1.91; O 162: 1.78 -0.73 1.73; Ga 65: -1.36 0.22 -2.24; O 129: -2.04 -1.25 -1.29; O 139: 0.28 -2.71 -0.08; O 130: 0.66 -1.02 -2.47; O 94: 1.99 1.72 0.86; O 75: 2.74 -0.59 -0.76; Ga 51: -1.51 2.82 0.55; Ga 35: 1.38 0.70 -2.92; Ga 22: 3.25 0.29 0.83; In 8: 1.63 2.95 -0.80; In 6: -2.54 0.33 2.42; Ga 68: -1.39 -3.04 -1.14; O 109: -3.18 -1.53 1.38; O 138: -3.51 1.22 0.72; O 159: -1.00 -0.54 3.63; O 131: -0.05 3.84 0.08; Ga 16: 0.00 -3.58 1.55; In 11: -3.91 -0.59 -0.37", "about_this_form": ["This form came from a search for H on metal, which usually isn't the lowest at this charge: in r²SCAN a hydroxyl beside a metal–metal bond is often lower."], "nuclei": [{"nucleus": "²H of atom 180", "is": "an H on metal", "neighbours_(and_how_many_O_each_metal_has)": "Ga at 1.52 Å (3 O); nearest O at 2.16 and 2.41 Å", "C_Q_MHz": {"r²SCAN": 0.08, "LAK": 0.083, "HSE06": 0.08}, "η": {"r²SCAN": 0.26, "LAK": 0.27, "HSE06": 0.26}}, {"nucleus": "¹⁷O of atom 75", "is": "the most changed O within 4 Å", "neighbours_(and_how_many_O_each_metal_has)": "Ga at 1.85 Å (5 O), Ga at 1.86 Å (3 O), Ga at 1.88 Å (5 O)", "from_the_defect_Å": 2.91, "in_the_perfect_film": "Ga at 1.84 Å (5 O), Ga at 1.87 Å (5 O), Ga at 1.88 Å (5 O)", "moved_from_there_Å": 0.1, "in_the_perfect_film_in_r²SCAN": {"C_Q_MHz": 4.7, "η": 0.38}, "C_Q_MHz": {"r²SCAN": 5.27, "LAK": 4.98, "HSE06": 5.46}, "η": {"r²SCAN": 0.11, "LAK": 0.1, "HSE06": 0.13}}, {"nucleus": "⁷¹Ga of atom 13", "is": "the nearest metal to an H on metal", "neighbours": "O at 1.82, 1.86 and 2.01 Å; H at 1.52 Å; nearest metal Ga at 2.97 Å", "from_the_defect_Å": 1.52, "in_the_perfect_film": "O at 1.80, 1.84, 2.00, 2.06 and 2.08 Å; nearest metal Ga at 2.79 Å", "moved_from_there_Å": 1.28, "in_the_perfect_film_in_r²SCAN": {"C_Q_MHz": -29.3, "η": 0.14}, "C_Q_MHz": {"r²SCAN": 33.7, "LAK": 34.1, "HSE06": 34.5}, "η": {"r²SCAN": 0.59, "LAK": 0.59, "HSE06": 0.58}}], "other_atoms_within_4_Å": {"columns": "the atom (and its neighbours), its distance from the defect in Å, C_Q in MHz in the perfect film in r²SCAN, the same here in r²SCAN, LAK and HSE06, and η here in r²SCAN", "rows": ["O 119 (InGa2) 2.16 5.08 5.89 5.57 6.10 0.68", "Ga 69 (4 O) 2.23 -16.2 -16.9 -17.0 -17.4 0.63", "O 117 (InGa2) 2.41 5.60 5.76 5.46 5.92 0.91", "O 162 (Ga3) 2.58 -4.57 -4.48 -4.27 -4.59 0.69", "Ga 65 (4 O) 2.63 29.3 27.8 28.1 28.7 0.84", "O 129 (InGa2) 2.72 6.22 6.20 5.83 6.43 0.46", "O 139 (Ga3) 2.72 5.46 4.80 4.49 5.00 0.48", "O 130 (Ga3) 2.75 2.99 2.91 2.79 2.99 0.50", "O 94 (InGa2) 2.77 4.66 4.76 4.50 4.90 0.37", "Ga 51 (4 O) 3.25 20.1 21.8 21.8 22.8 0.63", "Ga 35 (5 O, was 4 O) 3.31 -17.1 -18.0 -18.3 -18.7 0.45", "Ga 22 (5 O) 3.36 16.8 18.1 18.2 18.7 0.06", "In 8 (6 O) 3.46 243 240 239 251 0.14", "In 6 (6 O) 3.52 185 195 194 202 0.48", "Ga 68 (5 O) 3.53 12.8 -11.9 -11.8 -12.1 0.83", "O 109 (In2Ga) 3.78 5.74 5.74 5.35 5.99 0.44", "O 138 (In2Ga) 3.79 3.85 -3.86 -3.72 -3.97 0.95", "O 159 (InGa2) 3.81 4.11 3.97 3.68 4.16 0.64", "O 131 (In2Ga) 3.84 -3.16 -3.04 -2.85 -3.13 0.84", "Ga 16 (5 O) 3.90 14.1 15.3 15.2 15.8 0.79", "In 11 (6 O) 3.97 224 215 210 225 0.86"]}, "run_times": ["r²SCAN ground state, with core levels and field gradients, in VASP, 2 runs (180 to 181 atoms): 480 to 736 s each on 16 vCPUs (AMD EPYC, Intel Xeon).", "LAK ground state, with core levels and field gradients, in VASP (181 atoms): 652 s on 16 vCPUs (AMD EPYC).", "HSE06 ground state, with core levels and field gradients, in VASP (181 atoms): 3,610 s on 16 vCPUs (Intel Xeon)."]}